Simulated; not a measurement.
{"formula": "La2YAs3", "space_group": "P-3m1", "property": "orbital make-up of the electronic states", "method": {"name": "r²SCAN+rVV10, with Löwdin's projections of the states", "program": "our DFT code", "known_error": "In our tests on 61 crystals, our DFT code and VASP agreed within 0.05 eV on a centre and 1 point on a share nine times in ten, but another choice of orbitals often changes a share by 10 to 60% of itself, and typically moves a centre by 0.1 eV, or by 0.3 for an early metal's d and 0.7 for a metal's p."}, "notes": ["Our DFT code projects the states on free atoms' orbitals, made orthogonal by Löwdin's method, and our own script averages over energy, so counts and shares are approximate.", "A shell's centre is the mean energy of the middle 80% of its filled states, over all its element's atoms, and its marks are the means around their 10% and 90% points. Its count includes its share of the bonds, so a formally empty shell has one too.", "Energies are from the Fermi level, and states are counted down to −12 eV, or −17 for La 5d, Y 4d, As 4s and As 4p. A shell may have gaps between its marks, so its centre is a mean and needn't be a level. Weight in a distant band can pull a mark far out, and the centre too.", "Densities of states are of both spins, and are converged to about 5%, except beside narrow peaks and in dips. Those at the Fermi level are averaged over about 0.1 eV, so beside a steep edge they take in its tail.", "The rest of the states lies in shells that aren't named, such as most elements' outer s, or in no orbital, as between the atoms. Most metals' empty p shells aren't projected on, so their neighbours' counts and shares take in part of that weight.", "The d shells of La and Y are wide enough to take in part of the neighbours' states, so their weight in the filled states and at the Fermi level can be too high.", "The f shell of La is empty in the free atom, so its count is mixed in from other states, and its weight in the filled states and at the Fermi level depends much on the projection."], "caution": "The crystal's structure or ground state is in some doubt; see the notes after the results.", "values": {"filled_shells": {"La 5d": {"electrons_per_atom": 1.9, "centre_eV": null, "lower_mark_eV": null, "upper_mark_eV": -1.0}, "La 4f": {"electrons_per_atom": 0.2, "centre_eV": -1.27, "lower_mark_eV": -4.3, "upper_mark_eV": -0.5}, "Y 4d": {"electrons_per_atom": 1.8, "centre_eV": null, "lower_mark_eV": null, "upper_mark_eV": -1.0}, "As 4s": {"electrons_per_atom": 1.5, "centre_eV": -9.77, "lower_mark_eV": -10.4, "upper_mark_eV": -9.4}, "As 4p": {"electrons_per_atom": 4.0, "centre_eV": -1.78, "lower_mark_eV": -3.0, "upper_mark_eV": -0.9}}, "states_at_the_fermi_level_per_eV_per_atom": 0.048, "mean_states_per_eV_per_atom_in_ranges_from_the_fermi_level": {"−1.5 to 0 eV": 0.73, "−0.3 to 0 eV": 0.065, "0 to 0.3 eV": 0.045, "0 to 1.5 eV": 0.2}, "shares_at_the_fermi_level_percent": {"As 4p": 50, "La 5d": 27, "Y 4d": 11, "La 4f": 9, "the rest": 2}, "states_at_the_fermi_level_per_eV_per_atom_of_its_element": {"La 5d": 0.039, "La 4f": 0.013, "Y 4d": 0.032, "As 4s": 0.0, "As 4p": 0.049}}, "structure": {"cell": {"a": 4.281, "c": 10.482}, "sites": [["La", "2d", "1/3", "2/3", 0.3268], ["Y", "1a", 0, 0, 0], ["As", "1b", 0, 0, 0.5], ["As", "2d", "1/3", "2/3", 0.8451]], "relaxed_in": "r²SCAN+rVV10", "starting_structure": "a calculated one from the Open Quantum Materials Database"}, "ground_state": {"method": "r²SCAN+rVV10", "program": "our DFT code", "energy_above_hull_meV_per_atom": 12, "magnetic_order": "none"}, "notes_on_the_results": {"notes": ["Part of La 5d lies far down, among the s bands, which pull its lower mark down to −8.8 eV, and can pull its centre too, which comes out at −2.42 eV, so neither is given as a value.", "Part of Y 4d lies far down, among the s bands, which pull its lower mark down to −8.7 eV, and can pull its centre too, which comes out at −2.39 eV, so neither is given as a value.", "Within 1.5 eV of the Fermi level the density of states, per eV and atom and averaged over about 0.1 eV, is highest (1.76) at the lower end of that range. Within 1.5 eV of the Fermi level it is lowest (0.031) at +0.05 eV.", "The remaining notes are on the crystal's structure and ground state.", "The ground state's bands, in r²SCAN+rVV10, touch or overlap only slightly, and that functional can close a real gap."]}, "run_times": {"this_property": ["Our DFT code, r²SCAN+rVV10 single point with density of states (6 atoms, 400 k-points, 2,268-point k-mesh for the density of states): 14 s on 16 vCPUs (AMD EPYC)."]}}